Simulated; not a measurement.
{"formula": "SiTeS", "space_group": "P2_1/c", "property": "shifts of the vibrations at Γ with pressure", "method": {"name": "harmonic modes at Γ, from force constants by displacements in r²SCAN+rVV10, in cells with 2% less and more volume, with the shape and atoms relaxed", "program": "The DFT code, with our own scripts for the modes and their slopes", "known_error": "In our tests on 14 insulators without moments, half of 62 measured slopes, all under 10 cm⁻¹ per GPa, were met within 0.4, and nine in ten within 1.1."}, "notes": ["A Grüneisen parameter is −d ln ν/d ln V, and a slope is that times the frequency over the bulk modulus, both at zero pressure and 0 K.", "Under 50 cm⁻¹ neither a Grüneisen parameter nor a slope counts as a value, since a small error in the forces can change them much.", "In our tests, two codes' Grüneisen parameters differed by up to 0.15 for lines above 170 cm⁻¹, and mostly by up to 0.4 for those from 90 to 150, and none under 90 was compared. For a line near 90 cm⁻¹ that pressure softens fast, they were −5.9 and −4.4.", "Polar modes are taken at their transverse frequencies.", "The cell's angles change too, so the axes' changes needn't add up to the volume's.", "The values leave out spin–orbit coupling.", "The remaining notes are on the crystal's structure and ground state.", "The gap in r²SCAN+rVV10 is typically 20 to 30% too narrow, by our tests."], "caution": "Some of these results are doubtful; see the notes after them.", "structure": {"cell": {"a": 7.453, "b": 7.688, "c": 6.668, "beta": 113.81}, "sites": [["Si", "4e", 0.1302, 0.1245, 0.1346], ["Te", "4e", 0.2853, 0.1142, 0.5475], ["S", "4e", 0.1845, 0.6217, 0.5176]], "relaxed_in": "r²SCAN+rVV10", "starting_structure": "a calculated one, made by putting other elements into a structure from the Materials Project or the Crystallography Open Database and relaxing it with the learned potential PET-OMat"}, "values": {"highest_mode_slope_cm-1_per_GPa": 1.7, "highest_mode_gruneisen_parameter": 0.04, "least_gruneisen_parameter_of_modes_from_50_cm-1": -0.1, "modes": [{"frequency_cm-1": 43, "symmetry": "Ag", "allowed_in": "Raman", "gruneisen_parameter": null, "slope_cm-1_per_GPa": null, "kinetic_energy_and_motion": "Te 90%"}, {"frequency_cm-1": 49, "symmetry": "Bg", "allowed_in": "Raman", "gruneisen_parameter": null, "slope_cm-1_per_GPa": null, "kinetic_energy_and_motion": "Te 87%"}, {"frequency_cm-1": 51, "symmetry": "Au", "allowed_in": "infrared", "gruneisen_parameter": 0.3, "slope_cm-1_per_GPa": 1.1, "kinetic_energy_and_motion": "Te 82%"}, {"frequency_cm-1": 54, "symmetry": "Bu", "allowed_in": "infrared", "gruneisen_parameter": 0.0, "slope_cm-1_per_GPa": 0.2, "kinetic_energy_and_motion": "Te 76%, S 16%"}, {"frequency_cm-1": 71, "symmetry": "Ag", "allowed_in": "Raman", "gruneisen_parameter": 0.0, "slope_cm-1_per_GPa": -0.1, "kinetic_energy_and_motion": "Te 79%"}, {"frequency_cm-1": 81, "symmetry": "Au", "allowed_in": "infrared", "gruneisen_parameter": 0.1, "slope_cm-1_per_GPa": 0.5, "kinetic_energy_and_motion": "Te 47%, S 29%, Si 25%"}, {"frequency_cm-1": 87, "symmetry": "Bg", "allowed_in": "Raman", "gruneisen_parameter": 0.5, "slope_cm-1_per_GPa": 3.0, "kinetic_energy_and_motion": "Te 66%, S 23%"}, {"frequency_cm-1": 101, "symmetry": "Ag", "allowed_in": "Raman", "gruneisen_parameter": 0.7, "slope_cm-1_per_GPa": 5.0, "kinetic_energy_and_motion": "S 54%, Te 43%; turns Si₂S₂ groups"}, {"frequency_cm-1": 109, "symmetry": "Au", "allowed_in": "infrared", "gruneisen_parameter": 0.2, "slope_cm-1_per_GPa": 1.9, "kinetic_energy_and_motion": "S 56%, Te 23%, Si 21%; shifts Si₂S₂ groups"}, {"frequency_cm-1": 111, "symmetry": "Bu", "allowed_in": "infrared", "gruneisen_parameter": 0.2, "slope_cm-1_per_GPa": 1.4, "kinetic_energy_and_motion": "S 48%, Si 34%, Te 18%; shifts Si₂S₂ groups"}, {"frequency_cm-1": 119, "symmetry": "Bg", "allowed_in": "Raman", "gruneisen_parameter": 0.4, "slope_cm-1_per_GPa": 3.8, "kinetic_energy_and_motion": "S 68%, Te 29%; turns Si₂S₂ groups"}, {"frequency_cm-1": 120, "symmetry": "Ag", "allowed_in": "Raman", "gruneisen_parameter": 0.5, "slope_cm-1_per_GPa": 4.4, "kinetic_energy_and_motion": "Te 49%, S 44%"}, {"frequency_cm-1": 137, "symmetry": "Bg", "allowed_in": "Raman", "gruneisen_parameter": 0.3, "slope_cm-1_per_GPa": 3.5, "kinetic_energy_and_motion": "Te 86%"}, {"frequency_cm-1": 155, "symmetry": "Bu", "allowed_in": "infrared", "gruneisen_parameter": 0.3, "slope_cm-1_per_GPa": 3.3, "kinetic_energy_and_motion": "S 75%, Te 25%"}, {"frequency_cm-1": 164, "symmetry": "Bg", "allowed_in": "Raman", "gruneisen_parameter": 0.1, "slope_cm-1_per_GPa": 0.9, "kinetic_energy_and_motion": "S 45%, Si 35%, Te 19%; turns Si₂S₂ groups"}, {"frequency_cm-1": 165, "symmetry": "Au", "allowed_in": "infrared", "gruneisen_parameter": 0.3, "slope_cm-1_per_GPa": 4.3, "kinetic_energy_and_motion": "S 58%, Te 38%"}, {"frequency_cm-1": 165, "symmetry": "Ag", "allowed_in": "Raman", "gruneisen_parameter": -0.1, "slope_cm-1_per_GPa": -0.6, "kinetic_energy_and_motion": "S 44%, Si 36%, Te 20%; turns Si₂S₂ groups"}, {"frequency_cm-1": 225, "symmetry": "Bu", "allowed_in": "infrared", "gruneisen_parameter": 0.32, "slope_cm-1_per_GPa": 5.3, "kinetic_energy_and_motion": "S 51%, Te 33%, Si 16%; shifts Si₂S₂ groups"}, {"frequency_cm-1": 227, "symmetry": "Au", "allowed_in": "infrared", "gruneisen_parameter": 0.26, "slope_cm-1_per_GPa": 4.3, "kinetic_energy_and_motion": "S 46%, Te 33%, Si 21%; shifts Si₂S₂ groups"}, {"frequency_cm-1": 323, "symmetry": "Ag", "allowed_in": "Raman", "gruneisen_parameter": 0.27, "slope_cm-1_per_GPa": 6.5, "kinetic_energy_and_motion": "Si 85%; turns Si₂S₂ groups"}, {"frequency_cm-1": 334, "symmetry": "Bu", "allowed_in": "infrared", "gruneisen_parameter": 0.22, "slope_cm-1_per_GPa": 5.5, "kinetic_energy_and_motion": "Si 86%; bends Si₂S₂ groups"}, {"frequency_cm-1": 341, "symmetry": "Bg", "allowed_in": "Raman", "gruneisen_parameter": 0.04, "slope_cm-1_per_GPa": 1.0, "kinetic_energy_and_motion": "S 60%, Si 36%; bends Si₂S₂ groups"}, {"frequency_cm-1": 344, "symmetry": "Ag", "allowed_in": "Raman", "gruneisen_parameter": 0.03, "slope_cm-1_per_GPa": 0.8, "kinetic_energy_and_motion": "S 62%, Si 33%; bends Si₂S₂ groups"}, {"frequency_cm-1": 387, "symmetry": "Bg", "allowed_in": "Raman", "gruneisen_parameter": 0.2, "slope_cm-1_per_GPa": 5.7, "kinetic_energy_and_motion": "Si 91%; turns Si₂S₂ groups"}, {"frequency_cm-1": 387, "symmetry": "Au", "allowed_in": "infrared", "gruneisen_parameter": 0.17, "slope_cm-1_per_GPa": 5.0, "kinetic_energy_and_motion": "Si 89%; bends Si₂S₂ groups"}, {"frequency_cm-1": 427, "symmetry": "Au", "allowed_in": "infrared", "gruneisen_parameter": 0.13, "slope_cm-1_per_GPa": 4.1, "kinetic_energy_and_motion": "Si 63%, S 36%; stretches Si–S"}, {"frequency_cm-1": 430, "symmetry": "Ag", "allowed_in": "Raman", "gruneisen_parameter": 0.14, "slope_cm-1_per_GPa": 4.5, "kinetic_energy_and_motion": "Si 57%, S 43%; stretches Si–S antisymmetrically"}, {"frequency_cm-1": 432, "symmetry": "Bg", "allowed_in": "Raman", "gruneisen_parameter": 0.14, "slope_cm-1_per_GPa": 4.6, "kinetic_energy_and_motion": "Si 58%, S 42%; stretches Si–S antisymmetrically"}, {"frequency_cm-1": 486, "symmetry": "Bu", "allowed_in": "infrared", "gruneisen_parameter": 0.02, "slope_cm-1_per_GPa": 0.8, "kinetic_energy_and_motion": "Si 66%, S 32%; stretches Si–S"}, {"frequency_cm-1": 522, "symmetry": "Bg", "allowed_in": "Raman", "gruneisen_parameter": 0.09, "slope_cm-1_per_GPa": 3.3, "kinetic_energy_and_motion": "Si 61%, S 38%; stretches Si–S symmetrically"}, {"frequency_cm-1": 532, "symmetry": "Ag", "allowed_in": "Raman", "gruneisen_parameter": 0.07, "slope_cm-1_per_GPa": 2.6, "kinetic_energy_and_motion": "Si 63%, S 36%; stretches Si–S symmetrically"}, {"frequency_cm-1": 555, "symmetry": "Au", "allowed_in": "infrared", "gruneisen_parameter": 0.05, "slope_cm-1_per_GPa": 2.2, "kinetic_energy_and_motion": "Si 57%, S 42%; stretches Si–S"}, {"frequency_cm-1": 568, "symmetry": "Bu", "allowed_in": "infrared", "gruneisen_parameter": 0.04, "slope_cm-1_per_GPa": 1.7, "kinetic_energy_and_motion": "Si 59%, S 41%; stretches Si–S"}], "bulk_modulus_GPa": 14, "percent_change_of_axes_for_1_percent_of_volume": {"a": 0.49, "b": 0.29, "c": 0.21}}, "ground_state": {"method": "r²SCAN+rVV10", "program": "dft", "energy_above_hull_meV_per_atom": 28, "magnetic_order": "none"}, "notes_on_the_results": {"notes": ["In its harmonic spectrum, by frozen waves, a mode at Γ or on the zone's boundary is too soft, beside the calculation's noise, to be sure of its frequency or that it's real.", "The remaining notes are on the crystal's structure and ground state.", "The crystal's relaxation moved far from the starting structure."]}, "run_times": {"this_property": ["r²SCAN+rVV10 relaxation in a fixed cell, 9 runs (12 atoms, 120 k-points): from 8 s (1 step) to 20 s (5 steps) on 16 vCPUs (AMD EPYC), summing to 1.9 min.", "r²SCAN+rVV10 finite-difference Γ-point phonons with their ground state, 2 runs (12 atoms, 48 k-points): 68 to 89 s each on 16 vCPUs (AMD EPYC).", "r²SCAN+rVV10 finite-difference Γ-point phonons with their ground state (12 atoms, 48 k-points): 6 s on one H100 GPU.", "Together these used 73 vCPU-minutes and 6 s of an H100."]}}